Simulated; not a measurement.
{"formula": "LaCu2In", "space_group": "Fm-3m", "property": "electron–phonon coupling and superconductivity", "method": {"name": "An attempt at harmonic phonons and their coupling to the electrons by linear response in r²SCAN, without spin–orbit coupling", "program": "dft", "known_error": "In our tests, several metals that have been made had an imaginary phonon in PBEsol, and of the 48 that didn't, three had one in r²SCAN."}, "notes": ["The remaining notes are on the crystal's structure and ground state.", "A real form can lie above another if it is made at high pressure or temperature. DFT can also misrank two forms, as r²SCAN puts rutile above anatase, and hcp Co above bcc."], "values": {"electron_phonon_coupling_lambda": null, "superconducting_temperature_K": null}, "structure": {"cell": {"a": 6.852}, "sites": [["La", "4a", 0, 0, 0], ["Cu", "8c", 0.25, 0.25, 0.25], ["In", "4b", 0.5, 0.5, 0.5]], "relaxed_in": "r²SCAN", "starting_structure": "a measured one from the Crystallography Open Database"}, "ground_state": {"method": "r²SCAN", "program": "dft", "energy_above_hull_meV_per_atom": 68, "magnetic_order": "none"}, "notes_on_the_results": {"notes": ["No value is given. In r²SCAN it has an imaginary harmonic phonon, of 0.6i meV at q = (1, 0, 0) in the reciprocal axes of the cell that is given, which is small enough to be an error of the meshes or the functional. Over the two modes of that frequency, Cu has 84% of the atoms' mean square displacement and La 16%. Of the mean square motion between Cu and its nearest neighbours (In and La), 18% is along the bonds and the rest across them. There were 4 runs, in which the phonons' mesh, the k-points and the Fermi surface's mesh stood for supercells of the following widths. At 12, 36 and 95 Å, a calculated phonon was imaginary, at 1.0i meV. At 12, 47 and 95 Å, some phonons came out imaginary between the calculated wavevectors. At 15, 58 and 97 Å, the same happened. At 19, 58 and 97 Å, a calculated phonon was imaginary, at 0.6i meV.", "The remaining notes are on the crystal's structure and ground state.", "Another structure of this formula, one from Alexandria in space group Pmma, lies 32 meV per atom below the crystal."]}, "run_times": {"this_property": ["r²SCAN single point (4 atoms, 5×5×5 k-mesh): 4 s on 4 vCPUs (Intel Xeon 6975P-C).", "r²SCAN relaxation, 2 runs (4 atoms): 7 s (8×8×8 k-mesh, 3 steps) and 10 s (14×14×14 k-mesh, 4 steps) on 4 vCPUs (Intel Xeon).", "r²SCAN DFPT electron–phonon coupling with its ground state, Boltzmann resistivity and Eliashberg equations, stopped early after an imaginary phonon (4 atoms, 432 k-points, 16-point q-mesh): 4.4 min on 16 vCPUs (AMD EPYC).", "r²SCAN DFPT electron–phonon coupling with its ground state, Boltzmann resistivity and Eliashberg equations, completed despite an imaginary phonon (4 atoms, 1,024 k-points, 16-point q-mesh, 8,192-point fine k- and q-mesh): 6.5 min on 16 vCPUs (AMD EPYC).", "r²SCAN DFPT electron–phonon coupling with its ground state, Boltzmann resistivity and Eliashberg equations, completed despite an imaginary phonon, 2 runs (4 atoms, 12×12×12 k-mesh, 20×20×20 fine k- and q-mesh): 1.9 min (3×3×3 q-mesh) and 2.8 min (4×4×4 q-mesh) on 60 vCPUs (Intel Xeon).", "Together these used 7.6 vCPU-hours."]}}